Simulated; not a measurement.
{"formula": "Mg2In3Sn4", "space_group": "C2/m", "property": "electric field gradients and quadrupole couplings", "method": {"name": "r²SCAN", "program": "dft", "known_error": "In our tests on 74 crystals, 83 quadrupole couplings of various elements lay typically 10% from the measured ones, and within 25% four times in five, though small ones can be far off."}, "notes": ["The gradients are for atoms at rest. Vzz is the tensor's principal value of largest size. A coupling is the size of eQVzz/h, for the isotope's tabulated quadrupole moment Q (Stone, IAEA, INDC(NDS)-0833, 2021). A site's number counts its element's sites in the structure's order.", "Spin–orbit coupling is left out, which can move the gradients at and beside In and Sn. In our tests it moved some heavy elements' by next to nothing, and Bi's in Bi₂Se₃ by over half.", "The remaining notes are on the crystal's structure and ground state.", "r²SCAN puts grey tin, the reference for Sn, about 0.1 eV per atom too far below white tin, the metal (against the real difference in Mehl et al., arXiv:2010.07168). So a metal's formation energy can be about 0.1 eV too high for each Sn atom, as our fit to measured intermetallics also finds, with a wide scatter. That changes its energy above the hull only where elemental Sn is a competing phase."], "caution": "Some of these results are doubtful; see the notes after them.", "structure": {"cell": {"a": 9.123, "b": 4.091, "c": 13.093, "beta": 100.66}, "sites": [["Mg", "4i", 0.3358, 0, 0.7823], ["In", "2a", 0, 0, 0], ["In", "4i", 0.3203, 0, 0.4332], ["Sn", "4i", 0.0199, 0, 0.6847], ["Sn", "4i", 0.3494, 0, 0.1284]], "relaxed_in": "r²SCAN", "starting_structure": "a calculated one from the Alexandria database"}, "values": {"sites": {"Mg": {"Vzz_1e21_V_per_m2": -1.56, "asymmetry": 0.56, "isotope": "25Mg", "quadrupole_coupling_size_MHz": 7.51, "highest_NQR_line_MHz": 2.13}, "In1": {"Vzz_1e21_V_per_m2": 7.32, "asymmetry": 0.55, "Vzz_axis": "at 82° to its shortest bond (to Sn)", "isotope": "115In", "quadrupole_coupling_size_MHz": 137, "highest_NQR_line_MHz": 22.2}, "In2": {"Vzz_1e21_V_per_m2": 7.69, "asymmetry": 0.81, "Vzz_axis": "at 83° to its shortest bond (to Sn)", "isotope": "115In", "quadrupole_coupling_size_MHz": 144, "highest_NQR_line_MHz": 22.6}, "Sn1": {"Vzz_1e21_V_per_m2": -12.9, "asymmetry": 0.38}, "Sn2": {"Vzz_1e21_V_per_m2": -16.0, "asymmetry": 0.48}}}, "ground_state": {"method": "r²SCAN", "program": "dft", "energy_above_hull_meV_per_atom": 108, "magnetic_order": "none"}, "notes_on_the_results": {"notes": ["By Löwdin's projections, In1's p orbital along the axis of Vzz holds 0.61 electrons, and the two across it 0.61 each on average; In2's p orbital along the axis of Vzz holds 0.56 electrons, and the two across it 0.61 each on average. These counts move charge from anions to cations, so they compare only between sites with like neighbours, and to about 0.03 electron. In our tests an imbalance of under 0.2 electron followed the gradient poorly.", "At Mg, Sn1 and Sn2, a coarser mesh of k-points may change the gradient by up to a quarter, or by 0.04 × 10²¹ V/m² where it is small.", "Where the asymmetry is near 1, Vzz's sign and axis say little.", "The remaining notes are on the crystal's structure and ground state.", "The crystal's relaxation moved far from the starting structure."]}, "run_times": {"this_property": ["r²SCAN single point with electric field gradients, 2 runs (9 atoms): 17 s (864 k-points) and 32 s (1,800 k-points) on 16 vCPUs (AMD EPYC).", "r²SCAN single point (9 atoms, 384 k-points): 13 s on 16 vCPUs (AMD EPYC).", "Together these used 17 vCPU-minutes."]}}